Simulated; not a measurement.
{"formula": "GaN", "space_group": "P6_3mc", "property": "a dopant's or impurity's charge states, levels and formation energy", "of": {"defect": "Bi on Ga's site"}, "series": ["Guests on Ga's site in GaN (P6_3mc)", "Bi on Ga's site in different crystals"], "results": {"r²SCAN": {"method": {"name": "r²SCAN supercell at one k-point, searched from several starting structures in PBEsol, corrected for its size, and set against HSE06's band edges, with the energies of the states that are stable or nearly so from a larger supercell of 140 atoms", "program": "VASP 6.6.1 for the supercells and the alignment of the band edges, and our DFT code for the host's permittivities, gap in HSE06 and competing phases, with our own scripts for the search, the relaxations and the size correction", "known_error": "As it's run here, against 16 measured levels of s and p elements on a site (12 in Si or Ge), this method was 0.09 eV off on average, or 7% of the gap (34% at worst), where guessing mid-gap is 31% off. That passed our mark. It gave no value for 2 more. The tests of the method as it's run here weren't blind: the calculation, and our rules for which values count, were refined after results on those cases had been seen, though nothing was fitted to them. Formation energies were checked only for 8 interstitial 3d metals in Si, and were 0.43 eV (16%) from measured ones on average, and mostly too low.", "formation_energies": "They are VASP's, all lowered by 0.08 eV, which is our DFT code's difference from it on single points at a charge of +1, each with its own elements. That is because VASP's PAW files here are lighter."}, "values": {"host_band_gap_in_HSE06_eV": 3.21, "stable_charges": [2, 1, 0], "further_charges_may_be_stable": true, "transition_levels": [{"charges": "+2/+1", "above_valence_band_eV": 1.23, "below_conduction_band_eV": 1.99}, {"charges": "+1/0", "above_valence_band_eV": 1.96, "below_conduction_band_eV": 1.25}], "formation_energy_with_fermi_level_at_valence_band_top_eV": {"+2": 1.59, "+1": 2.82, "0": 4.78}, "formation_energy_with_fermi_level_in_mid_gap_eV": 4.43, "growth_for_these_energies": {"favours_the_defect": "most", "chemical_potentials_from_elements_at_0_K_eV": {"Bi": 0.0, "Ga": -0.27}, "in_equilibrium_with": ["elemental Bi", "N₂ gas at 1000 K and 1 bar"]}, "unpaired_electrons": {"+2": 0, "+1": 1, "0": 0}, "capture_of_a_carrier": {"charge_before": 0, "captures": "hole", "zero_phonon_line_eV": 1.96, "relaxation_energy_eV": 0.52, "mean_phonon_energy_meV": 65, "huang_rhys_factor": 7.9, "classical_barrier_to_nonradiative_capture_eV": 1.02, "emission_peak_if_radiative_eV": 1.45, "emission_width_at_300_K_eV": 0.47}}, "bader_charges": {"method": "Bader's partition of r²SCAN's density in our DFT code, on VASP's structures and spins, in units of e. They are usually much smaller than formal charges.", "by_the_cell's_charge": {"+2": {"guest": 1.94, "atom_that_it_replaces": 1.67, "nearest_neighbours": [{"element": "N", "count": 4, "mean_charge": -1.49, "in_the_perfect_crystal": -1.67}]}, "+1": {"guest": 1.68, "atom_that_it_replaces": 1.67, "nearest_neighbours": [{"element": "N", "count": 4, "mean_charge": -1.55, "in_the_perfect_crystal": -1.67}]}, "0": {"guest": 1.5, "atom_that_it_replaces": 1.67, "nearest_neighbours": [{"element": "N", "count": 4, "mean_charge": -1.63, "in_the_perfect_crystal": -1.67}]}}}, "second_code": {"method": "Our DFT code repeated the stable states in r²SCAN as single points on VASP's structures and spins, with its own PAW files and its own energies of the elements. It then searched each for a lower electronic state, with the spin free and the atoms held. The structures, the band edges, any change in a larger supercell and any hydrogen-like estimate are taken from the first calculation, so those aren't checked.", "levels_above_valence_band": {"(+2/+1)": {"VASP_eV": 1.23, "dft_eV": 1.3, "difference_as_percent_of_the_gap": 2.2}, "(+1/0)": {"VASP_eV": 1.96, "dft_eV": 1.99, "difference_as_percent_of_the_gap": 0.9}}, "formation_energy_from_the_elements_in_mid_gap": {"VASP_eV": 4.78, "dft_eV": 4.7, "difference_as_percent": -1.7}, "search_by_charge": {"+2": "It found no state more than 0.05 eV lower.", "+1": "It found no state more than 0.05 eV lower.", "0": "It found no state more than 0.05 eV lower."}}, "g0w0": {"method": "Our DFT code ran G₀W₀ from r²SCAN, without spin–orbit coupling, on the host's own cell, with a k-mesh of 5×5×3, and on the defect's closed shells, with the supercell's 72 sites and one k-point. A closed shell's quasiparticle gives the level with the atoms held, and our own code corrects that for the cell's size, taking its charge as a point. VASP's energy of the relaxation that follows is added where an electron leaves, and subtracted where one arrives. A level that takes several electrons at once is the mean of its steps. These levels weren't converged in the cell's size or checked against measurements, and a d or f level can depend strongly on the functional from which G₀W₀ starts.", "host's_gap_eV": 3.54, "levels": {"(+2/+1)": {"r²SCAN's_level_as_percent_of_HSE06's_gap": 38, "G₀W₀'s_level_above_its_valence_band_eV": 1.35, "as_percent_of_its_gap": 38, "steps": [{"from_charge": 2, "to_charge": 1, "G₀W₀'s_level_with_the_atoms_held_eV": 1.9, "r²SCAN's_relaxation_energy_eV": 0.55, "change_in_a_larger_supercell_eV": 0.01}]}, "(+1/0)": {"r²SCAN's_level_as_percent_of_HSE06's_gap": 61, "G₀W₀'s_level_above_its_valence_band_eV": 2.07, "as_percent_of_its_gap": 59, "steps": [{"from_charge": 0, "to_charge": 1, "G₀W₀'s_level_with_the_atoms_held_eV": 1.61, "r²SCAN's_relaxation_energy_eV": 0.52, "change_in_a_larger_supercell_eV": -0.06}]}}}}, "HSE06": {"method": {"name": "HSE06 supercell at one k-point, with the atoms relaxed from where r²SCAN left them after a search in PBEsol, and corrected for its size, with r²SCAN's changes of energy in a larger supercell of 140 atoms", "program": "Our DFT code, after the semilocal runs in VASP 6.6.1, with our own scripts for the search, the relaxations and the size correction", "known_error": "As it's run here, against 18 measured levels of s and p elements on a site (13 in Si or Ge), this method was 0.08 eV off on average, or 9% of the gap (36% at worst), and mostly too high, where guessing mid-gap is 32% off. That passed our mark. The tests of the method as it's run here weren't blind: the calculation, and our rules for which values count, were refined after results on those cases had been seen, though nothing was fitted to them."}, "values": {"host_band_gap_eV": 3.21, "stable_charges": [2, 1, 0], "further_charges_may_be_stable": true, "transition_levels": [{"charges": "+2/+1", "above_valence_band_eV": 1.38, "below_conduction_band_eV": 1.83}, {"charges": "+1/0", "above_valence_band_eV": 2.01, "below_conduction_band_eV": 1.2}], "capture_of_a_carrier": {"charge_before": 2, "captures": "electron", "zero_phonon_line_eV": 1.83, "relaxation_energy_eV": 0.65, "mean_phonon_energy_meV": 79, "huang_rhys_factor": 8.2, "classical_barrier_to_nonradiative_capture_eV": 0.54, "emission_peak_if_radiative_eV": 1.18, "emission_width_at_300_K_eV": 0.56}}}, "DD-RSH-CAM": {"method": {"name": "DD-RSH-CAM supercell at one k-point, with the atoms relaxed from where r²SCAN left them after a search in PBEsol, and corrected for its size, with r²SCAN's changes of energy in a larger supercell of 140 atoms", "program": "Our DFT code, after the semilocal runs in VASP 6.6.1, with our own scripts for the search, the relaxations and the size correction", "known_error": "As it's run here, against 16 measured levels of s and p elements on a site (13 in Si or Ge), this method was 0.10 eV off on average, or 10% of the gap (42% at worst), and mostly too high, where guessing mid-gap is 31% off. That passed our mark. It gave no value for 2 more. The tests of the method as it's run here weren't blind: the calculation, and our rules for which values count, were refined after results on those cases had been seen, though nothing was fitted to them."}, "values": {"host_band_gap_eV": 3.63, "stable_charges": [2, 1, 0], "further_charges_may_be_stable": true, "transition_levels": [{"charges": "+2/+1", "above_valence_band_eV": 1.83, "below_conduction_band_eV": 1.81}, {"charges": "+1/0", "above_valence_band_eV": 2.51, "below_conduction_band_eV": 1.13}], "capture_of_a_carrier": {"charge_before": 1, "captures": "hole", "zero_phonon_line_eV": 1.83, "relaxation_energy_eV": 0.64, "mean_phonon_energy_meV": 72, "huang_rhys_factor": 8.9, "classical_barrier_to_nonradiative_capture_eV": 0.54, "emission_peak_if_radiative_eV": 1.18, "emission_width_at_300_K_eV": 0.54}}}}, "agreement": "The functionals r²SCAN, HSE06 and DD-RSH-CAM agree that this defect can turn positive (a donor level), and that it is stable at a charge of +2, +1 and 0. A level counts here however deep it is, and needn't dope the crystal. Further charges may be stable in each. Of the levels that can be compared, (+2/+1) differs most: r²SCAN, HSE06 and DD-RSH-CAM put it 38%, 43% and 50% of the way up their gaps, and differ by 12% of the gap. These results aren't independent: the hybrids start from r²SCAN's structures and spins, or from each other's, and try no other charge, and r²SCAN takes HSE06's band edges.", "formation_energy_from_the_elements_in_mid_gap": {"about": "The guest comes from its element at 0 K, and any atom that it replaces returns to its own, so no compound limits their chemical potentials. The Fermi level is in the middle of HSE06's gap, and each method has its own lowest charge there. The elements have r²SCAN's structures and magnetic orders in each method, but for weak moments and moves worth under 0.05 eV, and any change that r²SCAN found in a larger supercell is added in each. Unless it's noted otherwise, the r²SCAN and rev-vdW-DF2 values are VASP's, shifted by our DFT code's difference from it on single points in r²SCAN. The HSE06 value comes from the same code and supercells as its levels, with no dispersion forces. The rev-vdW-DF2 value comes from single points in VASP on r²SCAN's structures and spins, at each charge within 0.5 eV of the lowest in r²SCAN. HSE06's and rev-vdW-DF2's formation energies haven't been checked against measurements.", "r²SCAN": {"program": "VASP, shifted towards our DFT code", "charge": 1, "energy_eV": 4.7}, "HSE06": {"program": "our DFT code", "charge": 1, "energy_eV": 4.88, "by_charge_with_fermi_level_at_valence_band_top_eV": {"+2": 1.89, "+1": 3.27, "0": 5.29}}, "rev-vdW-DF2": {"program": "VASP, shifted towards our DFT code", "charge": 1, "energy_eV": 4.53}, "agreement": {"on_the_sign": "they agree", "spread_eV": 0.35, "spread_as_percent_of_the_mean_size": 7}}, "explaining_quantities": {"about": "These are for the first supercell, and the charges that came out stable, except those whose energy is only an estimate. Each functional relaxes from the last one's structure, and stops once it's predicted to gain under 8 meV more (16 in r²SCAN, after its first step), so distances may be a few hundredths of an Å off its own minimum, or still the last one's. One k-point can split bonds that should be equal, by as much as 6% for a soft centre in a narrow gap, and so a splitting of that size doesn't show a real distortion. A guest's move off its site may be false too. Orbitals are Kohn–Sham ones at the supercell's one k-point, which misses the band edges, and count from that functional's own valence-band top with no correction for the cell's charge, so they aren't transition levels. The nearest atoms needn't all be bonded.", "host_band_edges_on_r²SCAN's_structure_with_the_mean_potentials_aligned": {"r²SCAN": {"valence_band_top_eV": 0.0, "conduction_band_bottom_eV": 2.33}, "HSE06": {"valence_band_top_eV": -0.56, "conduction_band_bottom_eV": 2.65}}, "host_static_permittivity_in_r²SCAN_principal_values": [9.6, 9.6, 10.6], "r²SCAN": {"moments_and_shares": "within VASP's atomic spheres", "nearest_atoms_of_the_replaced_atom_Å": {"N": [1.95, 1.95, 1.95, 1.95]}, "by_charge": {"+2": {"nearest_atoms_Å": {"N": [2.1, 2.11, 2.11, 2.12]}, "guest_off_its_site_Å": 0.02, "largest_move_of_a_host_atom_Å": 0.17, "the_cell's_moment_μB": 0, "highest_filled_orbital": {"eV": -0.26, "percent_on_the_guest": 0}, "lowest_empty_orbital": {"eV": 1.37, "percent_on_the_guest": 21}}, "+1": {"nearest_atoms_Å": {"N": [2.18, 2.19, 2.19, 2.23]}, "guest_off_its_site_Å": 0.02, "largest_move_of_a_host_atom_Å": 0.29, "the_cell's_moment_μB": 1, "moment_on_the_guest_μB": 0.04, "highest_filled_orbital": {"eV": 0.95, "percent_on_the_guest": 19}, "lowest_empty_orbital": {"eV": 1.79, "percent_on_the_guest": 19}}, "0": {"nearest_atoms_Å": {"N": [2.24, 2.24, 2.25, 2.35]}, "guest_off_its_site_Å": 0.06, "largest_move_of_a_host_atom_Å": 0.46, "the_cell's_moment_μB": 0, "highest_filled_orbital": {"eV": 1.42, "percent_on_the_guest": 17}, "lowest_empty_orbital": {"eV": 3.41, "percent_on_the_guest": 4}}}}, "HSE06": {"moments_and_shares": "Hirshfeld's and Voronoi's, in our DFT code", "nearest_atoms_of_the_replaced_atom_Å": {"N": [1.95, 1.95, 1.95, 1.95]}, "by_charge": {"+2": {"nearest_atoms_Å": {"N": [2.07, 2.07, 2.08, 2.09]}, "guest_off_its_site_Å": 0.01, "largest_move_of_a_host_atom_Å": 0.14, "the_cell's_moment_μB": 0, "highest_filled_orbital": {"eV": -0.3, "percent_on_the_guest": 0}, "lowest_empty_orbital": {"eV": 2.5, "percent_on_the_guest": 21}}, "+1": {"nearest_atoms_Å": {"N": [2.16, 2.16, 2.16, 2.2]}, "guest_off_its_site_Å": 0.02, "largest_move_of_a_host_atom_Å": 0.27, "the_cell's_moment_μB": 1, "moment_on_the_guest_μB": 0.13, "highest_filled_orbital": {"eV": 1.3, "percent_on_the_guest": 19}, "lowest_empty_orbital": {"eV": 2.79, "percent_on_the_guest": 18}}, "0": {"nearest_atoms_Å": {"N": [2.22, 2.22, 2.23, 2.34]}, "guest_off_its_site_Å": 0.06, "largest_move_of_a_host_atom_Å": 0.44, "the_cell's_moment_μB": 0, "highest_filled_orbital": {"eV": 1.7, "percent_on_the_guest": 16}, "lowest_empty_orbital": {"eV": 4.29, "percent_on_the_guest": 4}}}}, "DD-RSH-CAM": {"moments_and_shares": "Hirshfeld's and Voronoi's, in our DFT code", "nearest_atoms_of_the_replaced_atom_Å": {"N": [1.95, 1.95, 1.95, 1.95]}, "by_charge": {"+2": {"nearest_atoms_Å": {"N": [2.07, 2.07, 2.07, 2.09]}, "guest_off_its_site_Å": 0.01, "largest_move_of_a_host_atom_Å": 0.13, "the_cell's_moment_μB": 0, "highest_filled_orbital": {"eV": -0.32, "percent_on_the_guest": 0}, "lowest_empty_orbital": {"eV": 3.24, "percent_on_the_guest": 20}}, "+1": {"nearest_atoms_Å": {"N": [2.15, 2.16, 2.16, 2.2]}, "guest_off_its_site_Å": 0.02, "largest_move_of_a_host_atom_Å": 0.27, "the_cell's_moment_μB": 1, "moment_on_the_guest_μB": 0.11, "highest_filled_orbital": {"eV": 1.41, "percent_on_the_guest": 20}, "lowest_empty_orbital": {"eV": 3.57, "percent_on_the_guest": 18}}, "0": {"nearest_atoms_Å": {"N": [2.22, 2.22, 2.22, 2.34]}, "guest_off_its_site_Å": 0.06, "largest_move_of_a_host_atom_Å": 0.45, "the_cell's_moment_μB": 0, "highest_filled_orbital": {"eV": 1.88, "percent_on_the_guest": 17}, "lowest_empty_orbital": {"eV": 4.83, "percent_on_the_guest": 3}}}}}, "structure": {"host": {"relaxed_in": "r²SCAN", "relaxed_by": "our DFT code", "cell": {"a": 3.184, "c": 5.184}, "sites": [["Ga", "2b", "1/3", "2/3", 0], ["N", "2b", "1/3", "2/3", 0.3768]], "starting_structure": "a calculated one from the Materials Project"}, "defect_in_r²SCAN": {"supercell_vectors_Å": [[9.552, 0.0, 0.0], [4.776, 8.272, 0.0], [0.0, 0.0, 10.369]], "the_16_nearest_atoms_from_the_guest_by_charge_Å": {"+2": [["N", -1.72, -1.0, -0.69], ["N", 1.71, -1.01, -0.69], ["N", -0.02, 1.99, -0.69], ["N", -0.01, -0.01, 2.12], ["N", -0.01, -0.01, -3.19], ["Ga", 3.25, 0.01, 0.03], ["Ga", 1.63, 2.81, 0.03], ["Ga", -1.66, 2.8, 0.03], ["Ga", 1.6, -2.84, 0.03], ["Ga", -3.26, 0.01, 0.03], ["Ga", -1.62, -2.83, 0.03], ["Ga", 1.61, -0.95, -2.68], ["Ga", -0.02, 1.87, -2.68], ["Ga", -0.02, 1.9, 2.67], ["Ga", 1.64, -0.97, 2.67], ["Ga", -1.64, -0.95, -2.68]], "+1": [["N", -1.78, -1.03, -0.74], ["N", 1.77, -1.04, -0.75], ["N", -0.01, 2.06, -0.75], ["N", -0.02, -0.01, 2.23], ["N", -0.01, -0.01, -3.21], ["Ga", 1.62, 2.8, -0.01], ["Ga", 3.24, 0.0, -0.01], ["Ga", -1.64, 2.8, -0.01], ["Ga", 1.6, -2.82, -0.01], ["Ga", -3.25, 0.0, -0.01], ["Ga", -1.63, -2.82, -0.01], ["Ga", -0.02, 1.89, 2.66], ["Ga", 1.63, -0.96, 2.66], ["Ga", -1.66, -0.96, 2.66], ["Ga", -0.02, 1.87, -2.69], ["Ga", 1.61, -0.95, -2.69]], "0": [["N", 1.81, -1.04, -0.83], ["N", -1.81, -1.03, -0.83], ["N", -0.01, 2.09, -0.82], ["N", -0.01, 0.01, 2.35], ["Ga", 1.61, -2.78, -0.06], ["Ga", 3.22, 0.0, -0.07], ["Ga", -1.63, -2.78, -0.07], ["Ga", 1.62, -0.93, 2.64], ["Ga", 1.6, 2.81, -0.06], ["Ga", -1.62, 2.8, -0.06], ["Ga", -3.24, 0.0, -0.07], ["Ga", -1.64, -0.93, 2.64], ["Ga", -0.01, 1.89, 2.64], ["N", -0.02, 0.01, -3.29], ["Ga", 1.61, -0.93, -2.74], ["Ga", -0.02, 1.88, -2.73]]}}}, "notes": {"on all the methods": ["Charges from +2 to 0 were calculated, in a supercell of 72 atoms whose images lie 9.6 Å apart. There, at one mean-value k-point, away from Γ, VASP relaxed 23 defect structures with PBEsol, and then, with r²SCAN, the best at each charge that the defect held. A relaxation stops, often at its first step in the second functional, once it is predicted to gain under 4 meV more in the first or 8 meV in the second (16 after its first step), and that gain is counted. One that runs out of steps may have up to 50 meV left. The size correction (after Kumagai and Oba) uses a static permittivity of 9.6 to 10.6 by axis. Of the structures in PBEsol, 12 began from random distortions, at charges of +2, +1 and 0. Where PBEsol left other forms near the best there, the lowest few were relaxed in r²SCAN too. That stage found no clearly lower state that is counted.", "Spin–orbit coupling is left out, and could move a level in the 6p shell of Bi by half an eV or more, though hardly one in its 6s shell. No run was made at a negative charge, since the search stops where PBEsol shows no level of the defect's own for more electrons, so such a state isn't ruled out.", "Only the nearest neighbours are listed, so longer bonds may be left out.", "Every value leaves out spin–orbit coupling, which in r²SCAN hardly changes the host's gap.", "The host was relaxed with its symmetry kept. On a coarser k-mesh that both codes took, VASP's gap with the supercell's PAW files differs from our DFT code's in HSE06 by −0.009 eV (−0.3%), and in DD-RSH-CAM by −0.003 eV (−0.1%).", "DD-RSH-CAM's share of exact exchange comes from the electronic permittivity in r²SCAN, and wasn't made self-consistent. Fitted to the screening in the random-phase approximation on r²SCAN's bands, its inverse range is 1.44 Å⁻¹.", "The search can still miss a lower structure. In 91 settled defects of a random sample, twelve further random starting structures at each charge that they held lowered the least energy at some Fermi level by over 0.1 eV in 11, in r²SCAN's first supercell. The median of those falls was 0.4 eV (17% of the gap), and the largest 1.9 eV. Counting unstable charges too, 27 of 424 states fell by over 0.1 eV. This record's values include no such further random structures.", "To scale any error here, 0.1 eV is 3.1% of this crystal's gap in HSE06. The tests and other runs of ours that the methods' notes cite mostly used earlier builds of the programs."], "on r²SCAN": ["Aligned by the mean electrostatic potential, HSE06's valence-band top lies 0.56 eV below r²SCAN's, and its conduction-band bottom 0.32 eV above r²SCAN's, whose gap is 2.33 eV with the supercell's settings. Unless it is said below, a deep level stays put while those edges move, so its depth changes by that edge's shift.", "With r²SCAN, VASP also relaxed the states that are stable or nearly so in a larger supercell, of 140 atoms whose images lie 12.2 Å apart, and corrected them likewise. That changed their energies by −0.12 eV at +2, −0.12 eV at +1 and −0.18 eV at 0. The results include those changes, while the structures and the relaxation that follows a capture are the first cell's. Any other charge takes the change of the nearest one that was repeated. Counting from the valence-band top, the first cell alone gave (+2/+1) at 1.22 eV; (+1/0) at 2.02 eV. A still larger cell might move the formation energy by up to as much again, either way.", "At a charge of +2, it has 4 N at 2.11 Å, where Ga had 4 N at 1.95 Å. At a charge of +1, with one unpaired electron and 82% of the atoms' spin on four N, it has 4 N at 2.18 to 2.23 Å, where Ga had 4 N at 1.95 Å. At a charge of 0, it has 4 N at 2.24 to 2.35 Å, where Ga had 4 N at 1.95 Å.", "At a charge of 0 the defect can capture a hole from the valence-band top, which frees 1.96 eV. The atoms then move, by 1.3 amu^½ Å in mass-weighted distance, and give 0.52 eV to phonons, so the emission peaks at 1.45 eV. Of that relaxation, 0.16 eV is the correction for the cell's size, mostly for the ions' polarisation beyond it. The motion and its forces are only those within the cell. By the forces that set off that motion, the phonons' mean energy is 65 meV, and so the Huang–Rhys factor is 7.9. That makes the band 0.43 eV wide at half its height in the cold, and 0.47 eV at 300 K. The two states' parabolas cross 1.0 eV up, which is the classical barrier to capture without light. Any error in HSE06's gap passes into these energies. Stiff modes rule the phonons' mean energy, so the Huang–Rhys factor is a lower bound. In our tests of an earlier version of this method in GaN, emission peaks were 0.15 to 0.9 eV too low, or 4 to 26% of its gap.", "N₂ is taken as no richer than at 1000 K and 1 bar, and all else is at 0 K.", "HSE06 often makes so wide a gap too narrow, by a few tenths of an eV or, in the widest, by over 2 eV, so levels may lie further from one edge or both than is given, and one just inside the true gap may be missed. The edges' error also passes into the formation energies of charged states, and of those with a shallow or localised carrier.", "The chemical potentials rest on energies at 0 K in r²SCAN, by our DFT code, of the elements, the host and any competing phases, each relaxed within its symmetry and searched for lower magnetic states in small cells. Those phases were picked from lists of known and predicted crystals by earlier calculations and learned potentials' estimates, so one may have been missed. Unmeasured cells that seem to be only the host with a little of the guest weren't counted."], "on HSE06": ["Our DFT code then relaxed the perfect cell and three of the defect's structures in HSE06, on the same lattice. The perfect cell's atoms hardly moved. The valence-band top and the gap of 3.21 eV are HSE06's by our DFT code for the crystal's own cell, whose atoms were relaxed likewise, but on a k-mesh and with its symmetry kept. That hardly changed the gap.", "At each structure's end our DFT code searched for a lower electronic state, with the net spin free. The atoms were held in that search, so it can miss a state that is lower only once they have moved. For the states that count it found none more than 0.03 eV lower.", "With r²SCAN, VASP also relaxed the states that are stable or nearly so in a larger supercell, of 140 atoms whose images lie 12.2 Å apart, and corrected them likewise. That changed their energies by −0.12 eV at +2, −0.12 eV at +1 and −0.18 eV at 0. HSE06 wasn't run in that cell, and its energies at those charges are given the same changes. Any other charge takes the change of the nearest one that was repeated.", "As the Fermi level rises through the gap, the defect's charge goes from +2 to +1, then 0. (+2/+1) lies 1.38 eV above the valence-band top and 1.83 eV below the conduction-band bottom. (+1/0) lies 2.01 eV above the valence-band top and 1.20 eV below the conduction-band bottom. No negative state was found to be stable in the gap.", "Counting from the valence-band top, the study from r²SCAN's energies, in the same gap, has (+2/+1) at 1.22 eV; (+1/0) at 1.96 eV.", "At a charge of +2, it has 4 N at 2.08 Å, where Ga had 4 N at 1.95 Å. At a charge of +1, with one unpaired electron and 83% of the atoms' spin on four N and one Bi, it has 4 N at 2.16 to 2.20 Å, where Ga had 4 N at 1.95 Å. At a charge of 0, it has 4 N at 2.22 to 2.34 Å, where Ga had 4 N at 1.95 Å.", "The defect's own relaxation in HSE06 gained 0.04 eV at +2, 0.03 eV at +1 and 0.01 eV at 0.", "At a charge of +2 the defect can capture an electron from the conduction-band bottom, which frees 1.83 eV. The atoms then move, by 1.1 amu^½ Å in mass-weighted distance, and give 0.65 eV to phonons, so the emission peaks at 1.18 eV. Of that relaxation, 0.17 eV is the correction for the cell's size, mostly for the ions' polarisation beyond it. The motion and its forces are only those within the cell. By the forces that set off that motion, the phonons' mean energy is 79 meV, and so the Huang–Rhys factor is 8.2. That makes the band 0.53 eV wide at half its height in the cold, and 0.56 eV at 300 K. The two states' parabolas cross 0.54 eV up, which is the classical barrier to capture without light. Any error in HSE06's gap passes into these energies. Stiff modes rule the phonons' mean energy, so the Huang–Rhys factor is a lower bound. This hybrid's light, as it's calculated here, wasn't checked against measurement.", "HSE06 often makes so wide a gap too narrow, by a few tenths of an eV or, in the widest, by over 2 eV, so levels may lie further from one edge or both than is given, and one just inside the true gap may be missed."], "on DD-RSH-CAM": ["Our DFT code then relaxed the perfect cell and three of the defect's structures in DD-RSH-CAM, on the same lattice. The perfect cell's atoms hardly moved. The valence-band top and the gap of 3.63 eV are DD-RSH-CAM's by our DFT code for the crystal's own cell, whose atoms were relaxed likewise, but on a k-mesh and with its symmetry kept. That hardly changed the gap. DD-RSH-CAM's share of exact exchange falls from 100% at short range to 18% at long range, which is the inverse of the crystal's electronic permittivity, and is half way between at 0.3 Å.", "At each structure's end our DFT code searched for a lower electronic state, with the net spin free. The atoms were held in that search, so it can miss a state that is lower only once they have moved. For the states that count it found none more than 0.03 eV lower.", "With r²SCAN, VASP also relaxed the states that are stable or nearly so in a larger supercell, of 140 atoms whose images lie 12.2 Å apart, and corrected them likewise. That changed their energies by −0.12 eV at +2, −0.12 eV at +1 and −0.18 eV at 0. DD-RSH-CAM wasn't run in that cell, and its energies at those charges are given the same changes. Any other charge takes the change of the nearest one that was repeated.", "As the Fermi level rises through the gap, the defect's charge goes from +2 to +1, then 0. (+2/+1) lies 1.83 eV above the valence-band top and 1.81 eV below the conduction-band bottom. (+1/0) lies 2.51 eV above the valence-band top and 1.13 eV below the conduction-band bottom. No negative state was found to be stable in the gap.", "Counting from the valence-band top, the study from r²SCAN's energies, in HSE06's gap of 3.2 eV, has (+2/+1) at 1.22 eV; (+1/0) at 1.96 eV. That puts (+2/+1) 1.99 eV and (+1/0) 1.25 eV below HSE06's conduction-band bottom.", "At a charge of +2, it has 4 N at 2.08 Å, where Ga had 4 N at 1.95 Å. At a charge of +1, with one unpaired electron and 84% of the atoms' spin on four N and one Bi, it has 4 N at 2.15 to 2.20 Å, where Ga had 4 N at 1.95 Å. At a charge of 0, it has 4 N at 2.22 to 2.34 Å, where Ga had 4 N at 1.95 Å.", "The defect's own relaxation in DD-RSH-CAM gained 0.06 eV at +2, 0.03 eV at +1 and 0.02 eV at 0.", "At a charge of +1 the defect can capture a hole from the valence-band top, which frees 1.83 eV. The atoms then move, by 1.1 amu^½ Å in mass-weighted distance, and give 0.64 eV to phonons, so the emission peaks at 1.18 eV. Of that relaxation, 0.17 eV is the correction for the cell's size, mostly for the ions' polarisation beyond it. The motion and its forces are only those within the cell. By the forces that set off that motion, the phonons' mean energy is 72 meV, and so the Huang–Rhys factor is 8.9. That makes the band 0.51 eV wide at half its height in the cold, and 0.54 eV at 300 K. The two states' parabolas cross 0.54 eV up, which is the classical barrier to capture without light. Any error in DD-RSH-CAM's gap passes into these energies. Stiff modes rule the phonons' mean energy, so the Huang–Rhys factor is a lower bound. This hybrid's light, as it's calculated here, wasn't checked against measurement."]}, "run_times": ["HSE06 single point, with a search for lower states, in our DFT code (72 atoms): 183 s on 8 vCPUs (AMD EPYC).", "HSE06 relaxation, with a search for lower states, in our DFT code (72 atoms): 93 s on 8 vCPUs (AMD EPYC).", "HSE06 band edges of the host in our DFT code (4 atoms): 6 s on 16 vCPUs (AMD EPYC).", "HSE06 relaxation of the host's own cell in our DFT code (4 atoms): 14 s on 8 vCPUs (Intel Xeon).", "HSE06 band edges of the host in our DFT code (4 atoms): 13 s on 8 vCPUs (AMD EPYC).", "HSE06 relaxation, with a search for lower states, in our DFT code, 3 runs (72 atoms): 20 to 34 s each on one H200.", "DD-RSH-CAM single point, with a search for lower states, in our DFT code (72 atoms): 326 s on 8 vCPUs (AMD EPYC).", "DD-RSH-CAM relaxation, with a search for lower states, in our DFT code (72 atoms): 157 s on 8 vCPUs (AMD EPYC).", "DD-RSH-CAM band edges of the host in our DFT code (4 atoms): 7 s on 16 vCPUs (AMD EPYC).", "DD-RSH-CAM relaxation of the host's own cell in our DFT code (4 atoms): 15 s on 8 vCPUs (AMD EPYC).", "DD-RSH-CAM band edges of the host in our DFT code (4 atoms): 21 s on 8 vCPUs (Intel Xeon).", "DD-RSH-CAM relaxation, with a search for lower states, in our DFT code, 3 runs (72 atoms): 28 to 31 s each on one H200.", "HSE06 single point, with a search for lower states, in our DFT code (72 atoms): 17 s on one H200.", "DD-RSH-CAM single point, with a search for lower states, in our DFT code (72 atoms): 12 s on one H200.", "HSE06 single point of a reference in our DFT code, 2 runs (2 to 4 atoms): 38 to 55 s each on 8 vCPUs (AMD EPYC, Intel Xeon).", "r²SCAN single point, with a search for lower states, in our DFT code, 4 runs (72 atoms): 39 to 192 s each on 8 vCPUs (AMD EPYC).", "r²SCAN single point of a reference in our DFT code, 2 runs (2 to 4 atoms): 4 to 7 s each on 8 vCPUs (AMD EPYC).", "G₀W₀ of the host in our DFT code (4 atoms): 4 s on 32 vCPUs (AMD EPYC).", "G₀W₀ of a doped supercell in our DFT code, 2 runs (72 atoms): 203 to 221 s each on 16 vCPUs (AMD EPYC)."]}